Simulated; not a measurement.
{"material": "amorphous SiO₂/largely crystalline HfO₂ with an oxide layer of 50% La and 50% Na", "family": "dipole layers between amorphous silica and largely crystalline hafnia", "design": {"dopant": "Na", "codopant": "La", "share": 50}, "added_cations_1e14_per_cm2": {"La": 3.63, "Na": 3.63}, "method": "Learned potentials made this structure. NEP89 quenched the two films, and PET-MAD relaxed them, and then, with every mass set to 25 u, melted the middle of the stack at 5000 K, held it at 3200 K for 4.5 ps, cooled it to 1400 K in 9 ps and then to 100 K, and relaxed it. r²SCAN at 500 eV (PAW, Γ point, dipole correction) then relaxed it for up to 12 steps, towards 0.12 eV/Å. Atoms tagged 0 stayed where the potentials put them, and those tagged 2 moved as one body. The undoped stacks' and crystalline oxides' values were calculated beforehand in the DFT code, with the same PAW files. A threshold shift is the vacuum step of a blank, which is the same stack with a layer of HfO₂, less this stack's.", "check_against_measurements": "This method missed its check: for six elements, differences between mean shifts were 0.32 V off, where 0.25 was allowed and predicting no change gives 0.44. That supports a large change's direction, and not its size. The other quantities are unchecked. No measured shift was compared for Na.", "limits": "There is no silicon channel, gate metal or fixed charge, and the layer was put at the interface by hand. The potentials have no explicit long-range electrostatics. PET-MAD's energies favour large dipoles more than r²SCAN's do, so it probably exaggerates differences between layers. The slab's free faces can set its gap. The melt's height is fixed by an assumed volume for each oxide, which the added thickness mostly repeats.", "note": "This is one small glass. Its step scatters from glass to glass by 0.6 to 1.2 V, depending on the layer, so only the mean of many is a prediction. A state's shares are as the DFT code divides it among the atoms, and another division would give other shares.", "zero_of_the_shifts": "The blank only adds HfO₂ to HfO₂, which should shift nothing, yet its vacuum step lies 0.26 ± 0.05 V from that of the stack with no layer, for an unknown cause. So the zero of these shifts is unsure by about that much, and those from the blank were mostly more negative than the measured ones.", "threshold_shift_of_all_cells_V": {"mean": -1.167, "standard_error": 0.083, "cells": 125, "mean_from_the_stack_with_no_layer": -0.897}, "r2SCAN": {"vacuum_step_hafnia_less_silica_eV": 1.433, "slab_gap_eV": 2.875, "highest_filled_state_shares": {"Si": 0.0, "O": 0.95, "Hf": 0.04, "La": 0.0, "Na": 0.0}, "lowest_empty_state_shares": {"Si": 0.25, "O": 0.69, "Hf": 0.0, "La": 0.01, "Na": 0.05}, "threshold_shift_V": -3.345, "largest_force_left_eV_per_angstrom": 0.319, "dopants": {"La": {"effective_coordination_number": 5.0, "oxygen_bond_angstrom": 2.385, "share_of_its_oxygens_on_Si": 0.6, "share_of_its_oxygens_on_Hf": 0.55}, "Na": {"effective_coordination_number": 4.39, "oxygen_bond_angstrom": 2.418, "share_of_its_oxygens_on_Si": 0.68, "share_of_its_oxygens_on_Hf": 0.42}}, "Si_O_Si_bridges": 40, "oxygens_on_one_Si": 16, "O_O_bonds": 0}, "structure_from_the_learned_potentials": {"cell_angstrom": [10.5, 10.5, 29.0], "elements": "Si Si O O O O Si Si O Si Si Si O O Si O O O O O Si Si Si O Si Si O O Si Si O Si O O O O O Si Si O O O O O O O O O O O Si O Si O O O Si O O O Si O O O O O O O O Si Si O O O O O O O O Hf Hf O Hf Hf O O Hf O O Hf Hf O O O Hf O O O O O O O Hf O O Hf Hf Hf Hf O O Hf Hf O O O Hf Hf O O O O O O Hf O O Hf Hf O O O O Hf O O Hf O O O Hf O Hf O O La O O Na O O O La O La Na O La Na Na", "tags": "0101000101110111110101010110000011101111000110111011010110100001100110101222221122222221122112121212111111122221122122211121221212122111112211111111111111111111", "positions_angstrom": [[0.085, 1.847, 6.403], [1.095, 8.2, 9.466], [5.733, 1.923, 9.065], [1.067, 2.302, 12.003], [9.48, 2.924, 5.771], [9.494, 8.159, 6.342], [8.336, 3.964, 6.398], [1.415, 7.474, 16.369], [6.788, 7.422, 6.113], [3.742, 4.407, 11.317], [6.77, 1.449, 10.225], [3.61, 1.467, 14.888], [6.843, 3.628, 5.824], [4.598, 5.796, 11.039], [4.786, 7.448, 11.327], [4.54, 3.765, 12.584], [6.242, 8.066, 11.801], [9.602, 7.05, 12.966], [8.656, 5.58, 6.294], [6.026, 4.644, 15.193], [0.212, 9.227, 6.694], [0.66, 3.733, 11.358], [4.4, 2.756, 8.67], [10.274, 3.546, 9.984], [8.275, 7.118, 6.774], [8.866, 7.297, 9.863], [10.43, 7.052, 9.638], [4.267, 8.167, 5.331], [3.259, 9.254, 6.081], [3.869, 7.798, 8.45], [1.657, 8.867, 5.97], [5.261, 3.991, 6.085], [6.563, 2.22, 14.171], [8.542, 8.648, 10.683], [0.154, 8.431, 16.823], [4.216, 2.88, 5.46], [3.763, 7.865, 12.46], [5.482, 2.441, 12.945], [7.202, 5.538, 14.593], [3.853, 3.447, 10.0], [1.594, 2.156, 5.853], [10.28, 0.24, 6.206], [2.362, 7.375, 8.878], [4.769, 7.971, 9.771], [2.425, 8.028, 15.246], [8.092, 7.309, 8.395], [8.291, 1.789, 9.715], [2.061, 1.974, 14.491], [6.37, 2.237, 11.585], [3.715, 9.208, 7.652], [8.961, 5.73, 12.296], [6.755, 7.09, 14.562], [5.203, 6.975, 6.01], [7.689, 5.076, 13.07], [8.313, 3.641, 7.979], [7.708, 10.012, 12.975], [7.326, 9.291, 11.571], [0.012, 2.103, 8.004], [8.364, 6.007, 10.748], [4.516, 6.73, 7.45], [3.172, 1.799, 6.13], [5.078, 5.465, 5.385], [3.427, 1.845, 7.741], [10.171, 4.599, 12.328], [2.108, 4.596, 11.404], [3.462, 0.288, 5.574], [4.916, 3.97, 7.697], [4.342, 1.354, 13.345], [6.642, 10.379, 10.548], [9.313, 2.744, 8.872], [0.966, 1.404, 13.389], [0.502, 9.185, 8.312], [0.022, 0.813, 17.932], [4.22, 4.237, 21.856], [1.744, 2.481, 23.614], [4.553, 5.986, 23.668], [9.803, 2.479, 23.668], [1.744, 5.984, 23.614], [5.62, 1.425, 17.637], [8.303, 1.022, 14.518], [3.11, 9.483, 22.141], [6.993, 9.485, 23.612], [5.698, 7.732, 23.242], [0.446, 4.228, 23.243], [4.22, 0.734, 21.857], [1.693, 7.734, 21.655], [0.446, 7.73, 23.242], [2.694, 4.248, 18.046], [8.148, 9.395, 20.001], [0.449, 0.729, 23.244], [8.361, 9.482, 22.14], [0.255, 9.327, 19.493], [2.88, 6.063, 20.023], [9.473, 0.731, 21.856], [3.948, 2.555, 18.34], [6.943, 7.73, 21.655], [4.911, 7.31, 17.284], [1.744, 9.482, 23.614], [1.019, 10.334, 13.267], [6.994, 5.985, 23.615], [2.309, 7.317, 17.775], [2.755, 9.441, 19.927], [6.646, 4.288, 19.589], [8.027, 2.523, 20.052], [5.543, 6.089, 19.637], [1.423, 7.682, 19.647], [1.271, 4.233, 19.508], [3.109, 5.986, 22.141], [5.696, 0.732, 23.243], [4.552, 9.482, 23.668], [6.991, 2.482, 23.613], [4.044, 5.898, 18.329], [9.287, 9.613, 18.113], [9.804, 5.98, 23.666], [1.693, 4.233, 21.658], [7.664, 3.815, 17.906], [8.36, 2.48, 22.142], [8.36, 5.98, 22.14], [4.55, 2.486, 23.669], [5.675, 9.473, 19.243], [2.755, 2.491, 20.02], [8.067, 7.941, 17.799], [9.47, 4.228, 21.857], [8.34, 2.4, 16.005], [3.11, 2.485, 22.14], [6.943, 0.732, 21.656], [0.229, 2.479, 19.832], [5.695, 4.234, 23.244], [9.247, 2.389, 18.392], [6.94, 4.234, 21.658], [10.468, 3.91, 17.732], [1.693, 0.735, 21.656], [9.471, 7.731, 21.854], [6.906, 7.752, 19.469], [0.737, 6.127, 15.773], [5.422, 2.529, 19.852], [6.564, 0.788, 19.53], [0.336, 6.022, 19.525], [4.222, 7.734, 21.854], [9.803, 9.48, 23.667], [1.442, 0.696, 19.49], [7.987, 5.949, 19.989], [6.355, 3.044, 16.401], [2.778, 0.93, 18.0], [5.225, 4.217, 17.864], [8.827, 7.899, 15.196], [8.614, 10.101, 15.778], [8.577, 5.453, 15.484], [4.525, 6.67, 15.085], [1.43, 8.894, 10.827], [10.013, 1.889, 13.986], [3.85, 10.481, 15.411], [4.037, 9.468, 17.51], [8.028, 0.708, 18.199], [10.442, 4.003, 15.514], [6.322, 5.461, 9.318], [4.235, 2.613, 15.853], [1.456, 8.181, 12.964], [4.958, 9.494, 13.686], [9.152, 5.842, 18.019]]}, "structure_after_r2SCAN": {"cell_angstrom": [10.5, 10.5, 29.0], "elements": "Si Si O O O O Si Si O Si Si Si O O Si O O O O O Si Si Si O Si Si O O Si Si O Si O O O O O Si Si O O O O O O O O O O O Si O Si O O O Si O O O Si O O O O O O O O Si Si O O O O O O O O Hf Hf O Hf Hf O O Hf O O Hf Hf O O O Hf O O O O O O O Hf O O Hf Hf Hf Hf O O Hf Hf O O O Hf Hf O O O O O O Hf O O Hf Hf O O O O Hf O O Hf O O O Hf O Hf O O La O O Na O O O La O La Na O La Na Na", "tags": "0101000101110111110101010110000011101111000110111011010110100001100110101222221122222221122112121212111111122221122122211121221212122111112211111111111111111111", "positions_angstrom": [[0.085, 1.847, 6.403], [1.11, 8.221, 9.473], [5.733, 1.923, 9.065], [0.731, 2.181, 11.85], [9.48, 2.924, 5.771], [9.494, 8.159, 6.342], [8.336, 3.964, 6.398], [0.863, 7.495, 16.162], [6.788, 7.422, 6.113], [3.593, 4.385, 11.257], [6.761, 1.412, 10.207], [3.291, 1.317, 14.486], [6.843, 3.628, 5.824], [4.432, 5.77, 10.944], [4.642, 7.4, 11.324], [4.423, 3.746, 12.483], [6.133, 7.976, 11.734], [9.398, 7.014, 12.839], [8.656, 5.58, 6.294], [5.705, 4.58, 14.93], [0.212, 9.227, 6.694], [0.506, 3.689, 11.337], [4.4, 2.756, 8.67], [10.207, 3.641, 9.915], [8.275, 7.118, 6.774], [8.845, 7.278, 9.86], [10.429, 7.096, 9.698], [4.267, 8.167, 5.331], [3.259, 9.254, 6.081], [3.869, 7.798, 8.45], [1.657, 8.867, 5.97], [5.261, 3.991, 6.085], [6.144, 2.043, 14.073], [8.452, 8.604, 10.677], [-0.527, 8.15, 16.736], [4.216, 2.88, 5.46], [3.631, 7.744, 12.494], [5.213, 2.33, 12.77], [6.896, 5.486, 14.394], [3.744, 3.428, 9.947], [1.594, 2.156, 5.853], [10.28, 0.24, 6.206], [2.362, 7.375, 8.878], [4.685, 8.009, 9.799], [1.788, 8.416, 15.219], [8.092, 7.309, 8.395], [8.285, 1.784, 9.714], [1.695, 1.626, 14.216], [6.3, 2.201, 11.541], [3.715, 9.208, 7.652], [8.804, 5.664, 12.219], [6.355, 7.016, 14.328], [5.203, 6.975, 6.01], [7.466, 5.031, 12.888], [8.313, 3.641, 7.979], [7.459, 9.905, 12.945], [7.189, 9.219, 11.509], [0.012, 2.103, 8.004], [8.327, 5.93, 10.636], [4.516, 6.73, 7.45], [3.172, 1.799, 6.13], [5.078, 5.465, 5.385], [3.427, 1.845, 7.741], [10.006, 4.534, 12.315], [1.964, 4.502, 11.404], [3.462, 0.288, 5.574], [4.916, 3.97, 7.697], [4.001, 1.275, 12.931], [6.6, 10.338, 10.465], [9.313, 2.744, 8.872], [0.484, 1.26, 13.203], [0.502, 9.185, 8.312], [-0.773, 0.774, 17.662], [3.318, 4.213, 21.53], [0.841, 2.458, 23.288], [3.65, 5.963, 23.342], [8.9, 2.455, 23.343], [0.842, 5.96, 23.289], [4.826, 1.428, 17.36], [7.949, 1.038, 14.44], [2.207, 9.46, 21.815], [6.09, 9.461, 23.287], [4.795, 7.709, 22.917], [-0.456, 4.205, 22.918], [3.318, 0.711, 21.531], [0.79, 7.71, 21.33], [-0.457, 7.706, 22.916], [1.897, 4.234, 17.681], [7.233, 9.36, 19.663], [-0.454, 0.706, 22.918], [7.458, 9.458, 21.815], [-0.606, 9.334, 19.285], [1.974, 5.961, 19.714], [8.57, 0.707, 21.53], [3.159, 2.56, 18.058], [6.04, 7.706, 21.33], [4.464, 7.325, 17.362], [0.841, 9.458, 23.288], [0.254, 10.212, 13.034], [6.092, 5.961, 23.29], [1.754, 7.309, 17.536], [1.903, 9.44, 19.562], [5.835, 4.264, 19.296], [7.181, 2.503, 19.734], [4.628, 5.959, 19.549], [0.568, 7.702, 19.306], [0.468, 4.261, 19.207], [2.207, 5.962, 21.815], [4.793, 0.709, 22.918], [3.649, 9.459, 23.342], [6.088, 2.458, 23.287], [3.282, 5.862, 18.137], [8.413, 9.591, 17.931], [8.901, 5.956, 23.34], [0.79, 4.209, 21.332], [6.908, 3.812, 17.625], [7.457, 2.456, 21.816], [7.458, 5.957, 21.815], [3.647, 2.462, 23.343], [4.801, 9.517, 18.986], [1.92, 2.485, 19.68], [7.263, 7.946, 17.46], [8.568, 4.205, 21.531], [7.855, 2.391, 15.87], [2.208, 2.461, 21.815], [6.04, 0.708, 21.331], [-0.578, 2.485, 19.534], [4.792, 4.21, 22.919], [8.465, 2.379, 18.103], [6.038, 4.21, 21.332], [9.702, 3.944, 17.485], [0.79, 0.711, 21.33], [8.569, 7.708, 21.528], [5.941, 7.697, 19.046], [0.581, 6.148, 15.315], [4.569, 2.534, 19.563], [5.734, 0.792, 19.241], [-0.496, 6.044, 19.154], [3.319, 7.711, 21.528], [8.9, 9.456, 23.342], [0.635, 0.697, 19.17], [7.098, 5.946, 19.614], [5.724, 2.959, 16.163], [1.989, 0.958, 17.635], [4.451, 4.222, 17.515], [8.363, 7.98, 14.926], [8.096, 10.086, 15.682], [8.26, 5.499, 15.29], [4.303, 6.509, 15.107], [1.493, 8.934, 10.804], [9.648, 1.935, 13.875], [3.682, 10.389, 15.058], [3.281, 9.52, 17.227], [7.211, 0.715, 17.909], [10.152, 4.025, 15.382], [6.368, 5.221, 9.557], [3.759, 2.605, 15.342], [1.242, 8.182, 12.924], [5.05, 9.219, 13.719], [8.3, 5.837, 17.703]]}, "run_times": ["melt and quench of 2 cells with the learned potential PET-MAD, 64 runs (160 atoms): 2,275 to 6,032 s each on 4 vCPUs (AMD EPYC, Intel Xeon).", "r²SCAN relaxation, 125 runs (160 atoms): 146 to 963 s each on 16 vCPUs (AMD EPYC, Intel Xeon).", "HSE06 single point, 4 runs (160 atoms): 442 to 851 s each on 16 vCPUs (AMD EPYC, Intel Xeon)."]}